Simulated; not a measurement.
{"film": "amorphous InGaZnO₄ of low density (4.75 g/cm³)", "defect": "one added H", "series": "Added H atoms in amorphous InGaZnO₄ of low density (4.75 g/cm³), from site to site", "method": "Plane-wave PAW DFT in our DFT code, at the one k-point (¼, ¼, ¼) and at the film's own fixed lattice. r²SCAN found the structures, with the middle of a smooth cutoff at 330 eV in the searches and then at 540 eV. HSE06, DD-PBE0 and HISS are single points at those structures, at 510 eV. DD-PBE0 has 1/ε∞ = 0.337 of exact exchange, by the film's calculated ε∞, and HISS is a double range-separated hybrid. An even number of electrons was relaxed without spin, and then tested for a lower magnetic state in r²SCAN, but in the hybrids only at saddles with a narrow gap. \"HSE06, relaxed\" is no single point, but has each structure converged again in HSE06. At each charge DFT relaxed starting structures about the site, and for a full shell that stayed there a learned potential proposed more. The lowest form at the site was taken, which needn't be the lowest in the cell. Where hops were searched, it then settled, step by step, into any lower minimum that it reaches with its electrons kept, either over less than 0.2 eV or, if that minimum is no hop away, by a way no higher than its lowest hop. Values are for the settled form unless they say otherwise. H was searched throughout one sphere, of radius 3.5 Å about an O, so its forms lie at different places. At +1 it's a hydroxyl. At −1 it was searched as H⁻ on metal, and separately as a hydroxyl beside two electrons that metals trap within 4.2 Å of the H, and a level takes the lower of those in each method unless it says otherwise. That second search mostly began by drawing two metals together as the O between them made way. It had no learned potential, hops or settling, so how fast its form arises is unknown, and charge 0 wasn't started from it. A formation energy has the Fermi level at the conduction edge, counts O from ½O₂ and H from ½H₂ at rest, and has Kumagai and Oba's correction for a charge's images. A level (q/q′) is the Fermi level at which those charges tie. Levels are counted from the same method's conduction edge in the perfect cell, with its atoms at rest, so a negative one is in the gap and a positive one in the band. That edge is at Γ, from a 2×2×2 mesh. Electrons that spread over more than a quarter of the atoms are the band's, and give no value. Atoms' shares and charges, lengths and harmonic wavenumbers are r²SCAN's. A free energy adds the ideal gas and three modes for each atom that comes or goes, and no other change in the film's vibrations or edges. To see whether the glass itself had relaxed, each full shell's form was undone, with any missing O put back in the best of up to 25 holes. A form one hop away wasn't, and may include such a gain. It's the end of one of the lowest few hops, and others may end lower. In, Ga and Zn count as bonded to O within 2.65, 2.35 and 2.5 Å, and to H within 2.45, 2.2 and 2.25. A bond to O is broken or made if it passes that by 0.15 Å on both sides. Coordinates are in Å from the O, the vacant site, the H or the middle of two H.", "film's_making": "The film is modelled by 8 cubic, periodic and stoichiometric cells of 168 atoms, with no surface and no hydrogen of their own. A learned potential cooled each from a melt, at 10 K/ps from 1,900 to 700 K, in a swollen box that it then released, which left it less dense, with wider voids. r²SCAN relaxed the cells to zero pressure, though a cube keeps a shear stress of about 1 GPa, and aged them: it put a vacancy (neutral, and +2) or a proton at each O, or a hydride beside each metal atom, relaxed, undid that and relaxed again, and kept any form that was over 0.04 eV lower with no O–O or metal–metal bond. A wider search can still find lower ones. A sputtered or ALD film isn't made so, and its structure may differ.", "known_errors": "At 34 sites r²SCAN's search was repeated with twice the effort and another seed. Of their 60 forms, 49 kept their energy within 0.05 eV. Seven came out lower, by up to 0.4 eV (about 30% of r²SCAN's gap), and four higher, by up to 0.75. Forms in five compositions were relaxed again in cells eight times as large, in r²SCAN at the lower cutoff and with no new search. Some bare vacancies then gave their electrons to the band, and fell by 0.4 to 1.5 eV (30% of r²SCAN's gap or more), so the small cell can hold forms that a film wouldn't. They were all three neutral ones whose filled level lay within 0.3 eV of the conduction edge, three of 13 from there to 0.7, and seven of nine at +1 within 0.6, but none of 13 deeper forms. With electrons kept at the defect, 39 levels moved by 0.05 eV (root mean square; 4% of that gap), and 81 formation energies by 0.06, but 20 others, in which more than five atoms move over 0.5 Å, by 0.18 (15%). At the same structures, 16 r²SCAN levels differed in VASP by 0.04 eV, and 40 formation energies by 0.07 (root mean squares; 3 and 5% of the gap). From each method's conduction edge, 29 levels lay on average 0.57 eV higher in r²SCAN than in the RPA with G₀W₀'s edge, and 0.40 higher in HSE06 (19 and 14% of G₀W₀'s gap). DD-PBE0's and HISS's differed from the RPA's by 2 and 5% of it (root mean squares), though their gaps are 17% wider. Those tests were made before the hydroxyl was searched at −1. With about twice the starts its energy stayed within 0.05 eV at 17 of 24 sites, fell at six, by up to 0.3 eV (about 25% of r²SCAN's gap), and rose at one, by 0.4. A site then also starts from the whole cell's other minima, which lowered about one in eight, by a median of 0.3 eV and up to 1.2. Others may be missed by as much. In cells eight times as large, 20 forms with two electrons trapped beside one H were relaxed again too. Five of the nine whose filled level lay over r²SCAN's conduction edge or within 0.3 eV of it gave them to the band, but none of 11 deeper ones. With their electrons kept, their levels moved by 0.05 eV (root mean square; 3% of r²SCAN's gap). With the hydroxyl, 13 r²SCAN levels differed in VASP by 0.02 eV (2% of the gap), and 11 lay on average 0.57 eV over the RPA's, HSE06's 0.36 over, DD-PBE0's 0.04 under and HISS's 0.06 over (19, 12, 1 and 2% of G₀W₀'s gap). The correction for images puts its whole charge at the H, which by a model of two point charges lowers its level by about 0.02 eV.", "lab_check": "We found no measured thermodynamic level or formation energy of this defect in an amorphous film, so those and their trends with composition are unchecked. r²SCAN and HSE06 make H a shallow donor in crystalline ZnO, In₂O₃ and β-Ga₂O₃, as H or muonium is observed to be, while DD-PBE0 and HISS put its (+1/−1) level 0.3 eV under β-Ga₂O₃'s conduction edge. In dense amorphous InGaZnO₄ each method makes the lowest H⁺ stabler than the lowest H⁻ up to the conduction edge, in all eight cells, and in HSE06 no neutral atom was stable at any of 58 sites, as measured carriers and muons imply. A hydroxyl beside two trapped electrons, which was searched after that check, is stabler than the cell's lowest H⁺ at the edge in one of them in DD-PBE0 and HISS, and in none in r²SCAN or HSE06. With no bar set, H⁻'s filled level there (at the 50 or so sites where it stood out from the valence band) was on average 27% shallower in HSE06 than a measured state that grows with H but may be OH's, and 3 to 6% deeper in HISS and DD-PBE0. Five of hydrogen's harmonic wavenumbers in crystalline ZnO and In₂O₃ were 5.3% from measured ones in r²SCAN (root mean square, with the stretches' anharmonicity taken out), which just misses our bar of 5%. HSE06's gap of amorphous InGaZnO₄ is 21% under measured ones, and DD-PBE0's and HISS's are 8 to 9% over.", "cell": {"atoms": "In24 Ga24 Zn24 O96", "side_Å": 13.77, "film's_density_g/cm³": 4.75}, "site": "cell 5, site 150, an O that was chosen at random, apart from its cell's others, but its defect then led to a lower form of the cell, in which it needn't be a typical one", "cell's_gap_eV": {"r²SCAN": 1.51}, "calculated_static_permittivity_in_the_correction": 8.0, "charges": [{"charge": "+1", "starting_structures": "48, of which 11 went to another place or bonding", "hydrogen_is": "a hydroxyl", "hydrogen": [{"nearest_O_Å": 0.989, "next_O_Å": 1.81, "between_those_O_Å": 2.79, "Bader_charge_e": 0.62}], "from_the_chosen_site_Å": 1.99, "film's_change": {"furthest_move": "Zn by 0.28 Å"}, "atoms_within_3.5_Å_xyz": "H 0.00 0.00 0.00; O -0.48 0.61 0.61; O 0.88 -1.32 -0.87; Ga -1.10 -0.56 2.04; Ga 0.47 -0.52 -2.50; Zn 1.03 1.41 2.01; O -0.41 -2.19 1.67; Zn -1.63 2.37 -0.01; O 1.25 1.13 -2.42; O -1.30 -0.52 -2.83; In 0.46 -3.16 0.05; O -0.02 0.36 3.25; O 2.76 0.55 2.06", "H's_wavenumbers_cm⁻¹": [3276, 1090, 904], "of_which_the_images'_correction_in_r²SCAN_eV": 0.15}, {"charge": "0", "searched_without": "any start from the hydroxyl beside trapped electrons, which with one electron may be a form too, and the lowest", "starting_structures": "2, of which 1 gave electrons to the conduction band", "hydrogen_is": "H on metal", "hydrogen": [{"nearest_O_Å": 2.236, "its_metals": "In at 2.30 Å (5 O)", "Bader_charge_e": -0.08}], "from_the_chosen_site_Å": 2.39, "film's_change": {"furthest_move": "O by 0.09 Å"}}, {"charge": "−1", "searched_as": "H⁻ on metal", "starting_structures": "45, of which 12 went to another place or bonding", "hydrogen_is": "H on metal", "hydrogen": [{"nearest_O_Å": 2.488, "its_metals": "In at 1.88 Å (5 O), In at 2.05 Å (5 O)", "Bader_charge_e": -0.48}], "from_the_chosen_site_Å": 2.78, "film's_change": {"furthest_move": "O by 0.27 Å"}, "H's_wavenumbers_cm⁻¹": [1418, 974, 674], "highest_filled_Kohn–Sham_level_with_over_8%_on_H,_where_near_or_over_the_valence_edge_eV": {"r²SCAN": -1.22}, "of_which_the_images'_correction_in_r²SCAN_eV": 0.16, "to_add_for_a_free_energy_eV": {"for its H, against 0.05 bar of H₂": {"100 °C": 0.31, "250 °C": 0.43}}}, {"charge": "−1", "searched_as": "a hydroxyl beside two trapped electrons", "starting_structures": "93, of which 8 trapped their charge elsewhere in the film, 19 gave electrons to the conduction band and 15 went to another place or bonding", "hydrogen_is": "a hydroxyl", "hydrogen": [{"nearest_O_Å": 0.99, "next_O_Å": 1.81, "between_those_O_Å": 2.79, "nearest_O's_metals": "Ga at 1.94 Å (4 O), Zn at 2.07 Å (4 O), Zn at 2.44 Å (5 O)", "Bader_charge_e": 0.61}], "trapped_electrons": {"of_the_highest_filled_level": "In with 2 O has 49% (and gains 1.08 e)"}, "from_the_chosen_site_Å": 1.85, "film's_change": {"furthest_move": "In by 4.75 Å", "move_over_0.5_Å": "2 In, 5 O, 1 Ga and 2 Zn", "bonds_broken": "4 In–O and 2 Zn–O", "bonds_made": "3 In–O and 3 Zn–O"}, "atoms_within_3.5_Å_xyz": "H 0.00 0.00 0.00; O -0.47 0.64 0.59; O 0.92 -1.30 -0.86; Ga -1.15 -0.52 1.99; Zn 0.98 1.42 1.85; Ga 0.50 -0.44 -2.44; O -0.56 -2.17 1.53; O 1.24 1.24 -2.29; O -1.28 -0.43 -2.76; Zn -1.70 2.68 0.04; O -0.05 0.42 3.21; In 0.59 -3.31 -0.15; O 2.75 0.68 1.97", "H's_wavenumbers_cm⁻¹": [3256, 1082, 926], "of_which_the_images'_correction_in_r²SCAN_eV": 0.08, "relaxed_at_+1,_in_r²SCAN_at_the_lower_cutoff": {"over_the_form_given_at_+1_eV": 2.36, "film's_furthest_atom_from_its_first_place_Å": 4.31}}], "level_(+1/−1)_from_the_conduction_edge_eV": {"r²SCAN": 0.65}, "that_level_with_each_form_at_−1_eV": {"searched as H⁻ on metal": {"r²SCAN": 0.98}, "searched as a hydroxyl beside two trapped electrons": {"r²SCAN": 0.65}}, "stable_charge_at_the_conduction_edge,_before_any_hop": {"r²SCAN": "+1"}, "those_methods_agree_on_it": false, "notes": ["Adding this defect and undoing it lowered the cell by 0.21 eV in r²SCAN, so the search began again from the lower cell, in which the chosen O may have moved, and all values are counted from that.", "At charge 0, relaxing in HSE06 led to another structure, with a move of 0.8 Å, so that has no value.", "In the first form at −1, relaxing in HSE06 led to another structure, with a move of 0.7 Å, so that has no value.", "HSE06's relaxation of the perfect film moved an atom by 0.8 Å, so its formation energies may include a change of the film's own.", "In the second form at −1, a start whose charge was trapped further off, and so doesn't count as this defect's, lay 0.3 eV lower in the search.", "In the second form at −1, the film doesn't go back once the defect is undone, but in r²SCAN stays 2.02 eV over where it began."], "note_on_the_runs": "A run of rough relaxations has up to four, with the time of all and the steps of the longest.", "run_times": ["rough r²SCAN relaxations of a search, in our DFT code, 58 runs (168 to 169 atoms): 33 to 758 s each on 8 vCPUs (AMD EPYC).", "relaxations with a learned potential, and not DFT, 4 runs (169 atoms): 8 to 9 s each on one shared H100.", "r²SCAN relaxation and single point, in our DFT code, 7 runs (168 to 169 atoms): 219 to 842 s each on 8 vCPUs (AMD EPYC, Intel Xeon).", "single points in HSE06, DD-PBE0, HISS, with the search for lower states, in our DFT code, 4 runs (168 to 169 atoms): 42 to 88 s each on one H200.", "HSE06 relaxation and single point, in our DFT code, 4 runs (168 to 169 atoms): 25 to 50 s each on one H200.", "r²SCAN force constants by finite differences, in our DFT code, 3 runs (169 atoms): 245 to 894 s each on 8 vCPUs (AMD EPYC, Intel Xeon).", "the molecule H₂ in each method, in our DFT code (2 atoms): 55 s on one H200.", "rough r²SCAN relaxations of a search, in our DFT code, 26 runs (168 to 169 atoms): 495 to 3,025 s each on 4 vCPUs (AMD EPYC, Intel Xeon).", "single points in HSE06, DD-PBE0, HISS, with the search for lower states, in our DFT code (169 atoms): 51 s on one H100.", "HSE06 relaxation and single point, in our DFT code (169 atoms): 28 s on one H100.", "single points in r²SCAN, HSE06, DD-PBE0, HISS, with the search for lower states, in our DFT code (168 atoms): 157 s on one H200.", "single points in HSE06, with the search for lower states, in our DFT code (168 atoms): 47 s on one H200."]}